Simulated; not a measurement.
{"formula": "Cu2ZnGeTeS3", "space_group": "Cm", "property": "refractive index and optical absorption", "method": {"name": "r²SCAN by independent particles, moved to HSE06's gap, without excitons, local fields, phonons or spin–orbit coupling", "program": "dft", "known_error": "In our tests on 54 crystals with direct gaps over 1.2 eV, it missed the refractive index measured below the gap by 3% on average, while Abbe numbers were about a quarter too high, and absorption near the edge was often only half the measured."}, "notes": ["The onsets share the error of HSE06's gap. In our tests on 80 compounds of Cu or Ag, HSE06 missed the measured gap by 0.35 eV on average, and was usually too narrow.", "The remaining notes are on the crystal's structure and ground state.", "The ground state's two gaps alone don't show whether spin–orbit coupling has inverted the bands.", "r²SCAN puts Cu's and Ag's filled d levels too high, so such a compound's gap is typically 0.6 to 1.1 eV too narrow, and can close."], "caution": "Some of these results are doubtful; see the notes after them.", "values": {"refractive_index_at_long_wavelengths": 2.91, "electronic_permittivity": 8.46, "refractive_index_at_589_nm": 3.21, "refractive_index_at_589_nm_by_polarisation": {"along b": 2.77, "at 6° from a": 3.28, "nearly perpendicular to the ab plane": 3.53}, "birefringence_at_long_wavelengths": 0.186, "birefringence_at_589_nm": 0.755, "abbe_number": null, "onset_of_direct_absorption_at_1_per_μm_eV": 1.27, "onset_above_band_gap_eV": 0.14, "onset_of_direct_absorption_at_10_per_μm_eV": 2.16, "direct_absorption_at_589_nm_per_μm": 9.3, "efficiency_of_an_ideal_solar_cell_0.5_μm_thick_by_direct_absorption_percent": 29.4}, "structure": {"cell": {"a": 7.785, "b": 7.657, "c": 6.694, "beta": 124.89}, "sites": [["Cu", "4b", 0, 0.2198, 0], ["Zn", "2a", 0.4911, 0, 0.457], ["Ge", "2a", 0.9678, 0, 0.4671], ["Te", "2a", 0.3682, 0, 0.7469], ["S", "2a", 0.8589, 0, 0.7168], ["S", "4b", 0.3564, 0.2598, 0.2177]], "relaxed_in": "r²SCAN", "starting_structure": "a calculated one from the Open Quantum Materials Database"}, "ground_state": {"method": "r²SCAN", "program": "dft", "energy_above_hull_meV_per_atom": 52, "magnetic_order": "none"}, "notes_on_the_results": {"notes": ["Every transition is moved up by 0.70 eV, which makes the least direct gap 1.13 eV, as in HSE06. That is also its band gap.", "The transition across r²SCAN's least direct gap, at Γ, is weak: its Kane energy 2|p|²/m is 0.87 eV, as a mean over polarisations. The first transition at that point whose mean Kane energy is 1 eV or more lies 0.22 eV higher.", "Some polarisation reaches 1 per μm at 1.15 eV, and at 1.47 eV all of them do, a spread of 0.32 eV. The first polarisation lies along b and the last perpendicular to the ab plane, 90° apart.", "Up to 8 eV, the mean ε₂, smoothed, has peaks of 5.0 at 2.5 eV and 8.9 at 4.9 eV.", "Light of 589 nm lies above the direct gap, so the index there is the real part of a complex one, which we haven't tested and which can change fast with the wavelength. The mean index doesn't rise from 656 nm to 486, where it is 3.22 and 3.03, so it has no Abbe number.", "Sunlight (AM1.5G) offers 43.2 mA/cm² above the band gap of 1.13 eV, of which a film 500 nm thick on a mirror, with no reflection at its front, absorbs 38.2. With only the radiative loss of a perfect absorber with that gap, a film's efficiency would be 29.4%. That is as uncertain as the absorption near the edge.", "The shift exceeds the gap that it corrects, so the strength of the absorption near the edge is uncertain. If p, d or f levels of Te form a band edge, spin–orbit coupling mixes them, which can brighten a weak or forbidden transition, though not one that parity forbids, and can shrink the spread between polarisations."]}, "run_times": {"this_property": ["HSE06 single point with band energies (8 atoms, 100 k-points, bands at 3 k-points): 35 s on 16 vCPUs (AMD EPYC).", "r²SCAN single point with independent-particle optics, 2 runs (8 atoms, 200 k-points): 27 s (1 k-point for the optics, 11 empty bands) and 8.6 min (32 empty bands) on 4 vCPUs (AMD EPYC).", "Together these used 46 vCPU-minutes."]}}